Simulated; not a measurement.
{"formula": "BaSr3O4", "space_group": "Cmmm", "property": "refractive index and optical absorption", "method": {"name": "r²SCAN by independent particles, moved to HSE06's gap, without excitons, local fields, phonons or spin–orbit coupling", "program": "dft", "known_error": "In our tests on 54 crystals with direct gaps over 1.2 eV, it missed the refractive index measured below the gap by 3% on average, while Abbe numbers were about a quarter too high, and absorption near the edge was often only half the measured."}, "notes": ["The onsets rest on HSE06's gap, which is too narrow in such oxides, and leave out excitons, which lower a real edge and so take back some of that error: little of it in MgO, and more than all of it in cubic Li₂O.", "Coordinates of k are in the reciprocal axes of the conventional cell.", "The remaining notes are on the crystal's structure and ground state.", "The gap in r²SCAN is typically 20 to 30% too narrow, by our tests."], "caution": "The crystal's structure or ground state is in some doubt; see the notes after the results.", "structure": {"cell": {"a": 7.45, "b": 10.522, "c": 3.715}, "sites": [["Ba", "2a", 0, 0, 0], ["Sr", "2b", 0.5, 0, 0], ["Sr", "4f", 0.25, 0.25, 0.5], ["O", "4h", 0.261, 0, 0.5], ["O", "4i", 0, 0.255, 0]], "relaxed_in": "r²SCAN", "starting_structure": "a calculated one from the Alexandria database"}, "values": {"refractive_index_at_long_wavelengths": 1.86, "electronic_permittivity": 3.44, "refractive_index_at_589_nm": 1.89, "birefringence_at_long_wavelengths": 0.0, "birefringence_at_589_nm": 0.001, "abbe_number": 33, "onset_of_direct_absorption_at_1_per_μm_eV": 4.3, "onset_above_band_gap_eV": 0.13, "onset_of_direct_absorption_at_10_per_μm_eV": 4.99, "direct_absorption_at_589_nm_per_μm": 0, "efficiency_of_an_ideal_solar_cell_0.5_μm_thick_by_direct_absorption_percent": 0.0}, "ground_state": {"method": "r²SCAN", "program": "dft", "energy_above_hull_meV_per_atom": 26, "magnetic_order": "none"}, "notes_on_the_results": {"notes": ["Every transition is moved up by 0.99 eV, which makes the least direct gap 4.16 eV, as in HSE06. That is also its band gap.", "The transition across r²SCAN's least direct gap, at the zone-boundary point k = (0, 1, 0.5), is forbidden or nearly so: its Kane energy 2|p|²/m is under 0.01 eV. No transition at that point up to 3.0 eV higher has a mean Kane energy of 1 eV.", "Some polarisation reaches 1 per μm at 4.25 eV, and at 4.33 eV all of them do, a spread of 0.09 eV. By axis, it is first reached at 4.33 eV along a, 4.25 eV along b and 4.33 eV along c.", "Up to 11 eV, the mean ε₂, smoothed, has peaks of 4.0 at 9.0 eV and 4.9 at 10.5 eV.", "The remaining notes are on the crystal's structure and ground state.", "Learned potentials relaxed some other structures of this formula and put them higher, and DFT didn't calculate them, so one may still be lower."]}, "run_times": {"this_property": ["HSE06 single point with band energies (8 atoms, 45 k-points, bands at 3 k-points): 12 s on 16 vCPUs (AMD EPYC).", "r²SCAN single point with independent-particle optics, 2 runs (8 atoms, 120 k-points): 7 s (1 k-point for the optics, 35 empty bands) and 1.7 min (50 empty bands) on 4 vCPUs (AMD EPYC).", "Together these used 10 vCPU-minutes."]}}